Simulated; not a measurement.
{"formula": "DyFeGe2", "space_group": "P2_1/m", "property": "Bader charges", "method": {"name": "r²SCAN, with Bader's analysis of the density", "program": "our DFT code", "known_error": "In our tests on ten compounds of lanthanides with 4f in the core, our DFT code's charge on the lanthanide was 0.03 to 0.08 e higher than VASP's, and no other element's differed by more."}, "notes": ["Sites are numbered by element in the order of the structure's list, and are given only where an element's atoms differ by 0.05 e or more.", "A Bader charge is not an oxidation state: in a salt it's usually smaller, and in an alloy it also counts how the atoms share the space.", "Our own script averages the atoms' charges, and gives any maximum of the density on a bond between two like atoms of a non-metal or metalloid to those atoms.", "Electrons between the atoms, as in an electride, count as an atom's unless the density has a maximum there.", "The remaining notes are on the crystal's structure and ground state.", "Dy is calculated as trivalent, with its 4f electrons held in the core, so their moment and levels are left out. Its PAW file is pslibrary's, regenerated with an added f projector that was set by agreement with VASP.", "r²SCAN puts the magnetic metals Cr, Fe and Co too low in energy beside many of their compounds, so one that has been made can seem unstable, most of all where that element is among its competing phases.", "r²SCAN can give a metal moments that are too large, or that the real one lacks, and can choose the wrong order."], "caution": "The crystal's structure or ground state is in some doubt; see the notes after the results.", "values": {"mean_charges_e": {"Dy": 1.59, "Fe": -0.2, "Ge": -0.7}, "charges_of_unlike_sites_e": {"Ge1": -0.88, "Ge2": -0.51}, "mean_basin_volumes_Å3": {"Dy": 17.2, "Fe": 13.6, "Ge": 20.8}}, "structure": {"cell": {"a": 4.31, "b": 4.183, "c": 8.274, "beta": 103.54}, "sites": [["Dy", "2e", 0.14, 0.25, 0.2156], ["Fe", "2e", 0.3706, 0.25, 0.6231], ["Ge", "2e", 0.4193, 0.25, 0.9057], ["Ge", "2e", 0.8002, 0.25, 0.4996]], "relaxed_in": "r²SCAN", "starting_structure": "a calculated one from the Materials Project"}, "ground_state": {"method": "r²SCAN", "program": "our DFT code", "energy_above_hull_meV_per_atom": 83, "magnetic_order_without_4f_moments": "antiferromagnetic"}, "notes_on_the_results": {"notes": ["The remaining notes are on the crystal's structure and ground state.", "The crystal's relaxation began in space group Cmcm with 8 atoms in the primitive cell, and didn't keep that symmetry.", "Against the structure on which the magnetic orders were first compared, the lowest one's relaxation strains the crystal by up to 3.1% and shifts atoms by up to 0.25 Å."]}, "run_times": {"this_property": ["Our DFT code, r²SCAN single point with Bader charges (16 atoms, 300 k-points, spin-polarised): 61 s on 16 vCPUs (AMD EPYC)."]}}